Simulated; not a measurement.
{"formula": "MoNiIr2", "space_group": "Pmmn", "property": "electric field gradients and quadrupole couplings", "method": {"name": "r²SCAN", "program": "our DFT code", "known_error": "These runs use's own PAW data, which differ from the ground state's."}, "notes": ["The gradients are for atoms at rest. Vzz is the tensor's principal value of largest size. A coupling is the size of eQVzz/h, for the isotope's tabulated quadrupole moment Q (Stone, IAEA, INDC(NDS)-0833, 2021).", "Spin–orbit coupling is left out, which can move the gradients at and beside Ir. In our tests it moved some heavy elements' by next to nothing, and Bi's in Bi₂Se₃ by over half."], "caution": "Some of these results are doubtful; see the notes after them.", "values": {"sites": {"Mo": {"Vzz_1e21_V_per_m2": 2.86, "asymmetry": 0.39, "isotope": "95Mo", "quadrupole_coupling_size_MHz": 1.52, "highest_NQR_line_MHz": 0.443}, "Ni": {"Vzz_1e21_V_per_m2": 2.69, "asymmetry": 0.82, "isotope": "61Ni", "quadrupole_coupling_size_MHz": 10.5, "highest_NQR_line_MHz": 5.84}, "Ir": {"Vzz_1e21_V_per_m2": -8.51, "asymmetry": 0.56, "Vzz_axis": "at 75° to its shortest bond (to Ni)", "isotope": "191Ir", "quadrupole_coupling_size_MHz": 168, "highest_NQR_line_MHz": 88.3}}}, "structure": {"origin_choice": 2, "cell": {"a": 4.278, "b": 5.43, "c": 4.678}, "sites": [["Mo", "2a", 0.25, 0.25, 0.1613], ["Ni", "2b", 0.25, 0.75, 0.1643], ["Ir", "4e", 0.25, 0.0048, 0.6777]], "relaxed_in": "r²SCAN", "starting_structure": "a calculated one from the Alexandria database"}, "ground_state": {"method": "r²SCAN", "program": "our DFT code", "energy_above_hull_meV_per_atom": 0, "magnetic_order": "none"}, "notes_on_the_results": {"notes": ["By Löwdin's projections in our DFT code, Ir's d orbitals hold 7.90 electrons, and dxy + dx²−y² − (dxz + dyz)/2 − dz² is −0.05, with z along the axis of Vzz. These counts move charge from anions to cations, so they compare only between sites with like neighbours, and to about 0.03 electron. A positive imbalance makes Vzz more positive, but uneven p orbitals, which aren't counted, often outweigh it.", "The gradient at Ir is less sure than the known error says.", "The gradient at Ni is less sure than the known error says. In our repeats of gradients over 0.3 × 10²¹ V/m² that passed our other checks, our DFT code's and VASP's sizes differed by over a quarter at 17 of 48 sites of Ni, against 4% of the sites of most other elements.", "At Mo and Ni, a coarser mesh of k-points may change the gradient by up to a quarter, or by 0.04 × 10²¹ V/m² where it is small.", "Where the asymmetry is near 1, Vzz's sign and axis say little."]}, "run_times": {"this_property": ["Our DFT code, r²SCAN single point with electric field gradients (8 atoms, 3,640 k-points): 2.5 min on 4 vCPUs (Intel Xeon).", "Our DFT code, r²SCAN single point with electric field gradients on a coarser k-mesh as a check (8 atoms, 1,760 k-points): 86 s on 4 vCPUs (Intel Xeon).", "Our DFT code, r²SCAN single point (8 atoms, 864 k-points): 31 s on 4 vCPUs (AMD EPYC).", "Together these used 18 vCPU-minutes."]}}